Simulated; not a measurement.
{"formula": "Na3Sn2ClF6", "space_group": "R-3c", "property": "point defect", "of": {"defect": "Sn on Na's site", "site": ["Na", "6b", 0, 0, 0]}, "method": {"name": "r²SCAN supercell at one k-point, searched from several starting structures in PBEsol, relaxed in VASP, given its energies by single points in our DFT code, corrected for its size, and set against HSE06's band edges", "program": "VASP 6.6.1 for the supercells' structures, with our DFT code for their energies, our DFT code for the band edges and the permittivity, and pydefect 0.10.1 for the correction", "known_error": "This sort of defect wasn't checked systematically, but donors' levels deeper than 0.1 eV were 0.4 eV from measured ones on average, and anion vacancies' 0.6 eV; formation energies were 0.5 eV off for Schottky and Frenkel pairs, nearly all in halides, and a like calculation of neutral oxygen vacancies was 0.8 eV off. All those tests but the oxygen vacancies' had VASP's energies for the supercells, and not our DFT code's. The cells weren't relaxed again in our DFT code, which would usually change the energies only slightly."}, "notes": ["Charges from +3 to +1 were calculated, in a supercell of 72 atoms whose images lie 9.9 Å apart. There, at one mean-value k-point, away from Γ, VASP relaxed eleven defect structures with PBEsol, and then, with r²SCAN, the best at each charge that the defect held. A relaxation stops, often at its first step in the second functional, once it is predicted to gain under 4 meV more in the first or 8 meV in the second, and that gain is counted. One that runs out of steps may have up to 50 meV left. The size correction (after Kumagai and Oba) uses a static permittivity of 6.1 to 13.3 by axis. Of two sites it is on the one that is lowest at a charge of +3, by 0.65 eV in PBEsol. Its other charges were started only there, and on another site its levels may differ.", "The remaining notes are on the crystal's structure and ground state.", "The gap of a halide in r²SCAN is typically 25 to 35% too narrow, by our tests."], "caution": "Some of these results are doubtful; see the notes after them.", "structure": {"cell": {"a": 5.722, "c": 42.993}, "sites": [["Na", "6b", 0, 0, 0], ["Na", "12c", 0, 0, 0.1844], ["Sn", "12c", 0, 0, 0.1081], ["Cl", "6a", 0, 0, 0.25], ["F", "36f", 0.0434, 0.418, 0.3069]], "relaxed_in": "r²SCAN", "starting_structure": "a calculated one from the Materials Cloud three-dimensional crystals database, as copied in the data set Massive Atomic Diversity"}, "values": {"host_band_gap_eV": 4.23, "stable_charges": [1], "further_charges_may_be_stable": true, "transition_levels": [], "formation_energy_with_fermi_level_at_valence_band_top_eV": {"+1": -0.96}, "formation_energy_with_fermi_level_in_mid_gap_eV": 1.15, "growth_for_these_energies": {"favours_the_defect": "most", "chemical_potentials_from_elements_at_0_K_eV": {"Sn": 0.0, "Na": -2.35}, "in_equilibrium_with": ["elemental Sn", "solid NaCl from the Materials Project", "solid NaSn₂F₅ from the Materials Project"]}, "opposite_growth": {"chemical_potentials_from_elements_at_0_K_eV": {"Sn": -0.23, "Na": -2.3}, "in_equilibrium_with": ["solid NaCl from the Materials Project", "solid NaF from the Materials Project", "solid Na₂SnF₆ from the Materials Project"], "adds_to_formation_energy_eV": 0.28}}, "ground_state": {"method": "r²SCAN", "program": "our DFT code", "energy_above_hull_meV_per_atom": 0, "magnetic_order": "none"}, "notes_on_the_results": {"notes": ["Aligned by the mean electrostatic potential, HSE06's valence-band top lies 0.42 eV below r²SCAN's, and its conduction-band bottom 0.16 eV above r²SCAN's, whose gap is 3.65 eV with the supercell's settings. These values leave out spin–orbit coupling, which narrows the ground state's gap by 0.02 eV. Unless it is said below, a deep level stays put while those edges move, so its depth changes by that edge's shift.", "The formation energies and levels are from single points in our DFT code with r²SCAN, at the same k-point, on the structures that VASP relaxed: the perfect cell's and the defect's at charges of +3, +2 and +1. The elements' energies are our DFT code's too, as the chemical potentials are. The structures, the spins, the orbitals that decide which states count and the band masses are VASP's. So are r²SCAN's own gap and band edges above.", "It isn't known whether the defect can turn negative.", "At a charge of +3, it has 6 F at 1.98 Å, where Na had 6 F at 2.27 Å. At a charge of +1, it has 6 F at 2.34 to 2.37 Å, where Na had 6 F at 2.27 Å.", "These further numbers aren't settled. With a calculated band mass of 0.7 free-electron masses, a hydrogen-like model would bind the electron at a charge of 0 by roughly 0.09 eV.", "At a charge of +3, but for the move of the valence-band top to HSE06's, holes are bound hardly more deeply than in the perfect crystal, if at all, and may lie on the host. So that charge isn't counted. Whether a charge more positive than +1 is stable isn't known, since that turns on an energy that this method can't give. No charge more negative than +1 was calculated. The defect may rearrange again to take more carriers, so which of those are stable isn't known.", "These numbers aren't settled, and are only for information. With the Fermi level at the valence-band top, the formation energy came out at −4.70 eV at a charge of +3, −1.99 eV at +2 and 3.18 eV or less at 0. A bound isn't a run's energy, but that of the next charge with a weakly bound carrier added. Counted from the valence-band top, the runs put the level (+3/+1) at 1.87 eV.", "Cl₂ and F₂ are taken as no richer than at 1000 K and 1 bar, and all else is at 0 K. With the Fermi level less than 0.96 eV above the valence-band top its energy is below zero, so it would form until it had pushed the Fermi level back.", "Only the nearest neighbours are listed, so longer bonds may be left out. HSE06 often makes so wide a gap too narrow, by a few tenths of an eV or, in the widest, by over 2 eV, so levels may lie further from one edge or both than is given, and one just inside the true gap may be missed. The edges' error also passes into the formation energies of charged states, and of those with a shallow or localised carrier."]}, "run_times": {"this_property": ["Our DFT code, r²SCAN single point (24 atoms, 32 k-points): 11 s on 4 vCPUs (AMD EPYC).", "Our DFT code, HSE06 single point with band energies (24 atoms, 16 k-points, bands at 2 k-points): 75 s on 16 vCPUs (AMD EPYC).", "Our DFT code, r²SCAN single point with band energies (24 atoms, 50 k-points, bands at 4 k-points): 13 s on 4 vCPUs (AMD EPYC).", "Our DFT code, r²SCAN DFPT Γ-point phonons, permittivity and Born charges with their ground state (24 atoms, 32 k-points, further k-points of its own for the field's response): 70 s on 16 vCPUs (AMD EPYC).", "pydefect, finite-size charge corrections, 14 runs: 2 to 5 s each on 4 vCPUs, summing to 43 s.", "Our DFT code, r²SCAN single point, 4 runs (72 atoms, 1 k-point): from 17 s to 59 s (spin-polarised, charged cell) on 4 vCPUs (Intel Xeon), summing to 2.0 min.", "Its runs, timed or not, include those on the perfect crystal, and any on an element, but not those behind its hull of competing phases."]}}